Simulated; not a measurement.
{"material": "amorphous In₈₅Si₁₅ oxide", "family": "amorphous oxide semiconductors", "design": {"base": "In", "second": "Si", "second_percent": 15, "third": null, "third_percent": 0, "fourth": null, "fourth_percent": 0}, "nominal_atomic_percent": {"In": 33.01, "O": 61.17, "Si": 5.83}, "method": "One cell of this glass, which learned potentials quenched from the melt and DFT then relaxed. One cell's values scatter about the glass's. Springs kept the hot anions from pairing. So fast a quench leaves more disorder than a real glass has, and the composition may really crystallise or unmix. VASP then calculated the cells in r²SCAN+rVV10 at one k-point, without spin. A learned potential proposes how the ions follow a strain or a field, and directions in which it slides are pinned. That can leave one cell's modulus a fifth too high. The moduli are Voigt's averages, an upper bound. Neighbours are counted within 1.32 times the cation's usual distance to its three nearest anions, and their means are over the cations. The mean bond length averages each kind of bond's median. The formation energy is from the elements' crystals and molecules, with no correction. The electrons' responses are plain r²SCAN's. The spectrum is of independent electrons on a finer mesh, with the empty bands raised by HSE06's shift. Tauc's line is fitted where α is 30,000 to 200,000 per cm, and no gap is given where it ends well below the cells' lowest transitions. The index is at 633 nm, from ε∞ in a finite field, with that spectrum's dispersion.", "check_against_measurements": {"summary": "Against measurements on dense films and bulk glasses of oxides and oxynitrides, this method's mean error, and its root-mean-square error in a change, were: density 1% low and 5% (45 cases); Young's modulus 18% low and 21% (29 cases); index 1% high and 3% (34 cases); dielectric constant κ 3% low and 37% (76 cases); Tauc gap 13% low and 23% (31 cases, and 1 with no value). Over amorphous materials of all sorts, they were 1% high and 2% for 50 bond lengths, and 1% high and 13% for 53 coordination numbers. No formation energy or thermal conductivity was compared.", "properties": {"density": {"bar": "met", "least_change_taken_as_resolved": "12%"}, "Young's modulus": {"bar": "missed, with an error in a change of 21% (23% among films), against a bar of 11% and 64% for predicting no change", "least_change_taken_as_resolved": "26%"}, "refractive index": {"bar": "missed, with an error in a change of 4.1% among films, against a bar of 3.5% and 19% for predicting no change", "least_change_taken_as_resolved": "7%"}, "dielectric constant κ": {"bar": "missed, with an error in a change of 37% (45% among films), against a bar of 15% and 90% for predicting no change", "least_change_taken_as_resolved": "57%"}, "mean bond length": {"bar": "missed, with an error in a change of 2.7% among films, against a bar of 2% and 22% for predicting no change", "least_change_taken_as_resolved": "4%"}, "mean coordination number": {"bar": "missed, with an error in a change of 13% (15% among films), against a bar of 10% and 69% for predicting no change", "least_change_taken_as_resolved": "17%"}}}, "atoms_in_the_cell": {"In": 34, "O": 63, "Si": 6}, "density_g_per_cm3": 6.308, "youngs_modulus_gpa": 115.944, "mean_coordination": 5.475, "mean_bond_length_angstrom": 2.106, "formation_energy_ev_per_atom": -1.988, "bulk_modulus_gpa": 105.473, "shear_modulus_gpa": 44.025, "failures": [], "structure_from_the_learned_potential": {"cubic_cell_side_angstrom": 11.041, "positions_angstrom": {"In": [[3.281, 7.621, 6.929], [6.207, 8.757, 5.842], [10.003, 3.555, 5.325], [10.528, 0.31, 10.776], [5.188, 1.847, 8.212], [8.457, 6.022, 6.499], [10.72, 8.421, 8.94], [7.216, 1.258, 5.273], [5.563, 7.269, 1.104], [5.621, 9.002, 8.959], [2.958, 5.379, 2.189], [0.461, 8.874, 2.214], [8.256, 10.885, 8.412], [0.246, 5.464, 7.774], [2.541, 10.109, 8.843], [2.108, 3.315, 4.823], [2.679, 6.715, 9.837], [8.465, 3.028, 8.671], [9.337, 9.063, 5.548], [0.669, 6.391, 4.466], [6.475, 10.09, 2.977], [8.299, 8.85, 0.499], [5.395, 3.913, 10.821], [5.523, 5.418, 4.5], [5.6, 5.353, 7.666], [8.057, 3.431, 2.295], [2.844, 2.089, 0.343], [6.204, 0.826, 0.182], [10.464, 1.103, 3.311], [8.805, 6.907, 3.163], [10.239, 5.828, 0.31], [3.69, 0.073, 5.757], [4.731, 2.552, 3.143], [3.401, 8.249, 3.523]], "O": [[7.283, 8.077, 2.317], [8.849, 5.313, 1.844], [9.058, 1.372, 9.77], [0.872, 4.77, 5.815], [0.448, 6.44, 9.706], [2.387, 5.717, 7.785], [10.043, 7.768, 1.347], [4.131, 0.59, 1.301], [4.192, 9.573, 7.456], [7.26, 9.17, 7.567], [2.257, 7.632, 5.177], [6.478, 5.704, 10.875], [1.092, 4.39, 3.127], [10.543, 10.747, 1.781], [4.799, 9.189, 1.912], [1.566, 3.393, 8.17], [9.258, 9.727, 9.897], [4.7, 9.578, 4.599], [10.158, 7.172, 7.2], [3.448, 4.489, 9.785], [6.297, 3.999, 3.223], [7.597, 10.193, 4.839], [1.76, 10.435, 6.368], [6.136, 1.075, 3.461], [9.588, 4.23, 7.286], [0.397, 2.171, 4.834], [7.36, 6.217, 8.359], [5.426, 1.033, 6.383], [1.901, 8.181, 8.428], [2.368, 9.716, 2.08], [1.178, 1.635, 10.066], [3.688, 4.412, 4.073], [1.691, 7.073, 2.685], [6.393, 8.509, 10.727], [3.589, 6.623, 0.597], [0.76, 4.456, 0.605], [7.519, 10.709, 1.269], [4.713, 6.653, 2.981], [6.377, 3.545, 8.816], [0.272, 1.233, 7.5], [10.249, 9.943, 7.29], [7.871, 7.552, 5.158], [8.17, 1.529, 7.128], [9.614, 5.518, 4.648], [10.098, 2.788, 1.972], [10.455, 8.126, 4.01], [0.809, 9.938, 10.003], [3.943, 3.608, 1.402], [1.466, 2.123, 1.861], [4.565, 2.021, 10.205], [6.814, 4.762, 6.03], [3.672, 9.705, 10.583], [8.818, 4.626, 10.008], [3.301, 1.654, 4.445], [2.887, 1.09, 8.143], [8.717, 2.3, 4.148], [6.253, 0.146, 9.242], [6.833, 2.703, 0.761], [10.478, 10.859, 5.031], [4.551, 7.04, 8.678], [5.095, 6.904, 6.02], [8.783, 7.105, 10.316], [4.107, 3.743, 7.285]], "Si": [[0.545, 3.467, 1.858], [2.955, 4.273, 8.267], [0.249, 10.977, 6.456], [3.661, 10.07, 1.124], [7.796, 5.91, 9.895], [1.448, 1.793, 8.469]]}}, "structure_relaxed_by_dft": {"cubic_cell_side_angstrom": 11.018, "positions_angstrom": {"In": [[3.266, 7.623, 6.909], [6.188, 8.729, 5.832], [9.985, 3.529, 5.331], [10.498, 0.324, 10.779], [5.176, 1.841, 8.189], [8.432, 5.989, 6.473], [10.682, 8.404, 8.94], [7.206, 1.253, 5.261], [5.551, 7.258, 1.096], [5.617, 9.0, 8.939], [2.943, 5.357, 2.174], [0.452, 8.856, 2.225], [8.259, 10.872, 8.389], [0.243, 5.461, 7.756], [2.519, 10.106, 8.826], [2.115, 3.301, 4.831], [2.676, 6.721, 9.813], [8.441, 3.026, 8.657], [9.312, 9.012, 5.574], [0.66, 6.37, 4.46], [6.463, 10.065, 2.978], [8.291, 8.836, 0.505], [5.394, 3.907, 10.794], [5.515, 5.402, 4.485], [5.572, 5.344, 7.646], [8.048, 3.409, 2.281], [2.837, 2.088, 0.335], [6.193, 0.814, 0.181], [10.444, 1.092, 3.319], [8.784, 6.883, 3.158], [10.227, 5.807, 0.309], [3.686, 0.064, 5.734], [4.723, 2.541, 3.13], [3.391, 8.222, 3.506]], "O": [[7.266, 8.057, 2.313], [8.852, 5.288, 1.841], [9.049, 1.386, 9.752], [0.874, 4.756, 5.811], [0.451, 6.423, 9.687], [2.389, 5.72, 7.758], [10.025, 7.741, 1.347], [4.122, 0.6, 1.314], [4.187, 9.569, 7.428], [7.263, 9.149, 7.544], [2.243, 7.617, 5.161], [6.471, 5.705, 10.848], [1.073, 4.368, 3.134], [10.513, 10.714, 1.794], [4.79, 9.17, 1.904], [1.54, 3.407, 8.166], [9.238, 9.721, 9.887], [4.693, 9.55, 4.577], [10.129, 7.176, 7.165], [3.46, 4.488, 9.749], [6.294, 3.992, 3.204], [7.585, 10.161, 4.837], [1.754, 10.423, 6.365], [6.132, 1.074, 3.449], [9.567, 4.223, 7.284], [0.41, 2.142, 4.845], [7.341, 6.212, 8.327], [5.416, 1.033, 6.36], [1.881, 8.178, 8.405], [2.359, 9.692, 2.078], [1.16, 1.64, 10.057], [3.68, 4.398, 4.059], [1.675, 7.048, 2.671], [6.39, 8.498, 10.702], [3.576, 6.618, 0.595], [0.79, 4.44, 0.604], [7.512, 10.691, 1.272], [4.703, 6.632, 2.971], [6.354, 3.549, 8.791], [0.255, 1.246, 7.488], [10.222, 9.936, 7.299], [7.829, 7.509, 5.133], [8.17, 1.54, 7.103], [9.591, 5.488, 4.637], [10.082, 2.753, 1.938], [10.427, 8.104, 4.013], [0.808, 9.919, 10.018], [3.939, 3.605, 1.389], [1.479, 2.104, 1.87], [4.553, 2.011, 10.177], [6.788, 4.726, 6.019], [3.673, 9.695, 10.554], [8.808, 4.628, 9.983], [3.294, 1.637, 4.433], [2.87, 1.109, 8.131], [8.708, 2.29, 4.137], [6.255, 0.145, 9.211], [6.828, 2.693, 0.744], [10.444, 10.815, 5.023], [4.546, 7.04, 8.662], [5.072, 6.883, 6.002], [8.784, 7.108, 10.275], [4.081, 3.72, 7.243]], "Si": [[0.55, 3.446, 1.857], [2.943, 4.27, 8.238], [0.237, 10.963, 6.444], [3.652, 10.056, 1.125], [7.786, 5.915, 9.862], [1.426, 1.806, 8.46]]}}, "run_times": ["melt and quench on the learned potential PET-MAD-S 1.6, 6 runs (103 atoms): 5,800 to 7,606 s each on 4 vCPUs (Intel Xeon).", "r²SCAN+rVV10 relaxation in VASP, 6 runs (103 atoms): 515 to 3,042 s each on 16 vCPUs (AMD EPYC, Intel Xeon).", "r²SCAN response to a field in VASP, 4 runs (103 atoms): 1,287 to 2,724 s each on 16 vCPUs (AMD EPYC, Intel Xeon).", "r²SCAN+rVV10 force constants in VASP, 4 runs (103 atoms): 900 to 1,354 s each on 16 vCPUs (AMD EPYC, Intel Xeon).", "r²SCAN+rVV10 elastic constants in VASP, 6 runs (103 atoms): 1,379 to 2,496 s each on 16 vCPUs (AMD EPYC, Intel Xeon).", "HSE06 levels in VASP, 4 runs (103 atoms): 178 to 435 s each on 16 vCPUs (Intel Xeon).", "r²SCAN optical spectrum in VASP, 4 runs (103 atoms): 1,022 to 2,203 s each on 16 vCPUs (AMD EPYC, Intel Xeon)."]}